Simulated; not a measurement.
{"formula": "Cs4AmO5", "space_group": "I4", "property": "magnetic ordering temperature, exchange couplings and magnons", "method": {"name": "r²SCAN fit to collinear orders' energies, with a classical Monte Carlo", "program": "The DFT code and UppASD 6.0.2", "known_error": "Our tests had too few crystals with such spins to give its error."}, "notes": ["These values belong to the calculated collinear order, which may well not be the real one, and another order would have others.", "The couplings are from the energies of collinear orders, with the relaxed crystal held. 12 runs were made, in cells of up to 40 atoms. The k-meshes have 24 to 54 points.", "The Curie–Weiss temperature is much rougher than an ordering temperature, and can have the wrong sign where couplings compete.", "With the same couplings, quantum spins S would have mean-field and Curie–Weiss temperatures (S + 1)/S times as large as these classical ones.", "The remaining notes are on the crystal's structure and ground state.", "Nearly all the compounds of Am from which the hull is built are copies of like elements' compounds, so a missing competing phase is likelier than usual.", "A partly filled 5f shell has several states in r²SCAN, and a calculation can end in one that is up to 0.1 eV per atom above the lowest, with another gap and another ranking of the magnetic orders. In our tests against measurement, r²SCAN bound trivalent americium too weakly, by about 0.8 eV for each Am atom, and tetravalent by 0.4. So it can make americium divalent where it really isn't.", "r²SCAN puts the filled 5f levels of americium too high and the empty ones too low, so the real gap may be much wider than r²SCAN's, as it was by 1.5 to 2 eV in our tests of three dioxides.", "r²SCAN can choose the wrong magnetic order, or give one to a crystal that really has none."], "caution": "Some of these results are doubtful; see the notes after them.", "values": {"neel_temperature_K": null}, "structure": {"cell": {"a": 9.079, "c": 5.782}, "sites": [["Cs", "8c", 0.095, 0.2978, 0], ["Am", "2a", 0, 0, 0.4794], ["O", "2a", 0, 0, 0.1107], ["O", "8c", 0.0735, 0.2061, 0.4956]], "relaxed_in": "r²SCAN", "starting_structure": "a guess, made by putting other elements into another crystal's structure, with its cell estimated from like compounds, by learned potentials and a fit to DFT's volumes"}, "ground_state": {"method": "r²SCAN", "program": "dft", "energy_above_hull_meV_per_atom": 30, "magnetic_order": "antiferromagnetic"}, "notes_on_the_results": {"notes": ["The fit is too poor for any of the figures below to be given as a value. Such a misfit comes from couplings of more than two spins, from orbitals that are filled differently in different orders, or from longer couplings than could be fitted.", "They are fitted to E = −Σ J e·e over pairs of unit vectors, so a positive J favours parallel spins. There are 3 couplings, out to 9.1 Å, which take in those of longer bonds. Of the couplings, 2 are too small to tell from none, and taken as none. The fit misses the energies by 38 meV per spin, where those energies span 150 meV per spin. The spins are Am 3.0 μB, by the orders' net moments. Spin–orbit coupling is left out, and the functional describes the f moments of Am badly, so what follows may be far from the truth.", "The chief couplings in meV, each with the first atom's number of such neighbours and how their spins lie: Am–Am +47.9 (2 at 5.78 Å, opposed).", "All of one atom's couplings add up to: Am −95.9 meV. In such a sum each counts as positive where it favours this order. In the model, parallel spins lie 96 meV per spin below this order, with the structure held.", "Cooled in UppASD, the model ends in a spiral or canted state, 96 meV per spin below this order. In that state the Am–Am pairs at 5.78 Å that are opposed in this order have a mean cosine of +1.00.", "In a classical Monte Carlo (UppASD) the cooled state orders at 10 K, against 371 K in mean field. That state isn't the collinear order that was calculated. Its couplings of over a twentieth of the strongest join the spins only into chains. The Monte Carlo's figure then rests on what little holds the order together, and on the shape of the sample that was simulated, so it isn't given as a value. Whether and where the real crystal orders would also depend on quantum fluctuations and on the anisotropy, which is left out. The Curie–Weiss temperature is +371 K for these classical spins.", "The remaining notes are on the crystal's structure and ground state.", "The crystal lies 30 meV per atom above another structure of this formula, one built by analogy with a form of K₄UO₅, in space group P-1.", "The ground state's moments on americium are the spins alone, without the orbital moments that spin–orbit coupling brings. The real moments on americium, and their order, may be quite different, or they may vanish."]}, "run_times": {"this_property": ["r²SCAN single point, 12 runs (spin-polarised): from 35 s (20 atoms, 54 k-points) to 5.0 min (40 atoms, 36 k-points) on 16 vCPUs (Intel Xeon), summing to 24 min.", "UppASD, classical Heisenberg Monte Carlo temperature scan with the model's ground state (2 spins and 2 couplings per cell, supercells of some thousands of spins): 68 s on 16 vCPUs (AMD EPYC).", "Together these used 6.7 vCPU-hours."]}}